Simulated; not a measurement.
{"formula": "La2Te5O13", "space_group": "P-1", "property": "spin–orbit splittings at the band edges", "method": {"name": "r²SCAN with spin–orbit coupling", "program": "dft", "known_error": "In our tests on 11 semiconductors with no atom heavier than tellurium, r²SCAN's split-off energies were typically 5% under the measured ones (in Carrier and Wei, arXiv:cond-mat/0403409), while its gaps are usually too narrow, and its spin splittings have had only one test against measurement (Sakano et al., arXiv:1205.3005)."}, "notes": ["The bands, and so the gap, were made self-consistent with spin–orbit coupling, with no atom moved.", "The crystal has an inversion, which with time reversal keeps every level twofold, so no band's spins are split.", "Coordinates of k are in the reciprocal axes of the conventional cell.", "The remaining notes are on the crystal's structure and ground state.", "The gap in r²SCAN+rVV10 is typically 20 to 30% too narrow, by our tests."], "values": {"r²SCAN_gap_without_the_coupling_eV": 3.59, "r²SCAN_gap_with_the_coupling_eV": 3.54, "valence_top_at": "near k = (0.38, 0, 0.21)", "conduction_bottom_at": "near k = (0.42, 0.21, −0.13)", "valence_spin_splitting_meV": 0, "valence_spin_splitting_coefficient_α_eV_Å": 0, "conduction_spin_splitting_meV": 0, "conduction_spin_splitting_coefficient_α_eV_Å": 0}, "structure": {"cell": {"a": 7.285, "b": 8.778, "c": 10.681, "alpha": 89.38, "beta": 86.69, "gamma": 74.93}, "sites": [["La", "2i", 0.0129, 0.2574, 0.2591], ["La", "2i", 0.4472, 0.4778, 0.3206], ["Te", "2i", 0.1127, 0.3489, 0.6091], ["Te", "2i", 0.1412, 0.7992, 0.1327], ["Te", "2i", 0.2959, 0.3789, 0.9798], ["Te", "2i", 0.2879, 0.8862, 0.474], ["Te", "2i", 0.4179, 0.9056, 0.8054], ["O", "2i", 0.0283, 0.0083, 0.1755], ["O", "2i", 0.0774, 0.3319, 0.0504], ["O", "2i", 0.0572, 0.2808, 0.7794], ["O", "2i", 0.0692, 0.823, 0.527], ["O", "2i", 0.1176, 0.4897, 0.394], ["O", "2i", 0.2316, 0.4895, 0.679], ["O", "2i", 0.3069, 0.7561, 0.264], ["O", "2i", 0.3096, 0.7353, 0.7941], ["O", "2i", 0.3347, 0.5072, 0.1093], ["O", "2i", 0.3305, 0.9814, 0.629], ["O", "2i", 0.35, 0.2072, 0.2719], ["O", "2i", 0.4592, 0.6861, 0.4927], ["O", "2i", 0.4799, 0.1886, 0.017]], "relaxed_in": "r²SCAN+rVV10", "starting_structure": "a guess, made by putting other elements into another crystal's structure, and relaxing or resizing it with learned potentials"}, "ground_state": {"method": "r²SCAN+rVV10", "program": "dft", "energy_above_hull_meV_per_atom": 15, "magnetic_order": "none"}, "notes_on_the_results": {"notes": ["Without the coupling, neither edge is a threefold level that lies clear of the other bands, so no split-off energy is given."]}, "run_times": {"this_property": ["r²SCAN single point, 2 runs (40 atoms): 8 s (18 k-points) and 20 s (60 k-points) on 16 vCPUs (AMD EPYC).", "r²SCAN single point with band energies, 3 runs (40 atoms, 18 k-points): from 21 s (bands at 60 k-points) to 36 s (bands at 66 k-points) on 16 vCPUs (AMD EPYC), summing to 82 s.", "r²SCAN+SOC single point with band energies (40 atoms, 18 k-points, with a search for the band edges over many further k-points): 42 s on 16 vCPUs (AMD EPYC).", "Together these used 41 vCPU-minutes."]}}